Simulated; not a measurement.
{"formula": "SrAl2Se4", "space_group": "Cccm", "property": "band gap under pressure", "method": {"name": "r²SCAN+rVV10, from cells of slightly less and more volume with the shape and atoms relaxed, at 0 K", "program": "dft", "known_error": "In our tests of r²SCAN on nine mostly stiff crystals without moments, the gap's dE/d ln V was on average 1.0 eV from the measured one and its dE/dP 7 meV per GPa, though a soft crystal's error per GPa can be many times that."}, "notes": ["The remaining notes are on the crystal's structure and ground state.", "The gap in r²SCAN+rVV10 is typically 20 to 30% too narrow, by our tests."], "caution": "Some of these results are doubtful; see the notes after them.", "structure": {"cell": {"a": 6.204, "b": 10.927, "c": 10.959}, "sites": [["Sr", "4a", 0, 0, 0.25], ["Al", "8l", 0.001, 0.2591, 0], ["Se", "8k", 0.25, 0.25, 0.1672], ["Se", "8l", 0.2365, 0.9167, 0]], "relaxed_in": "r²SCAN+rVV10", "starting_structure": "a calculated one from the Materials Project"}, "values": {"gap_slope_with_pressure_meV_per_GPa": 4.3, "gap_slope_with_log_volume_eV": -0.15, "least_direct_gap_slope_with_log_volume_eV": null, "hydrostatic_bulk_modulus_GPa": 35.5}, "ground_state": {"method": "r²SCAN+rVV10", "program": "dft", "energy_above_hull_meV_per_atom": 0, "band_gap_eV": 3.63, "magnetic_order": "none"}, "notes_on_the_results": {"notes": ["With 2% less and more volume (steps of 0.02 in ln V), and the shape and atoms relaxed, the pressure changes by +0.74 and −0.68 GPa, which is a bulk modulus of 35.5 GPa. Each 1% of volume changes a by 0.18%, b by 0.42% and c by 0.40%.", "The r²SCAN+rVV10 gap changes by +3 meV when squeezed and by −3 meV when stretched, so dE/d ln V is −0.15 eV and dE/dP is 4.3 meV per GPa.", "The least direct gap changes by +13 meV when squeezed and by −48 meV when stretched. Those make no single slope. The squeezed side alone gives a dE/d ln V of −0.63 eV and the stretched side −2.38, and neither counts as a result.", "A slope of under 1 eV in the volume is within the method's error, so even its sign is unsure."]}, "run_times": {"this_property": ["r²SCAN+rVV10 relaxation in a fixed cell, 6 runs (14 atoms, 108 k-points): from 8 s (1 step) to 31 s (4 steps) on 16 vCPUs (AMD EPYC), summing to 1.7 min.", "r²SCAN+rVV10 single point with band energies, 3 runs (14 atoms, bands at 24 k-points): from 5 s (24 k-points) to 8 s (32 k-points) on 16 vCPUs (AMD EPYC), summing to 20 s.", "Together these used 33 vCPU-minutes."]}}